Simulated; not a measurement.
{"formula": "KLiP2O6", "space_group": "C2/c", "property": "spin–orbit splittings at the band edges", "method": {"name": "r²SCAN with spin–orbit coupling", "program": "dft", "known_error": "In our tests on 11 semiconductors with no atom heavier than tellurium, r²SCAN's split-off energies were typically 5% under the measured ones (in Carrier and Wei, arXiv:cond-mat/0403409), while its gaps are usually too narrow, and its spin splittings have had only one test against measurement (Sakano et al., arXiv:1205.3005)."}, "notes": ["The bands, and so the gap, were made self-consistent with spin–orbit coupling, with no atom moved.", "The crystal has an inversion, which with time reversal keeps every level twofold, so no band's spins are split.", "The remaining notes are on the crystal's structure and ground state.", "The gap in r²SCAN is typically 20 to 30% too narrow, by our tests."], "values": {"r²SCAN_gap_without_the_coupling_eV": 6.17, "r²SCAN_gap_with_the_coupling_eV": 6.17, "valence_top_at": "Γ", "conduction_bottom_at": "Γ", "valence_spin_splitting_meV": 0, "valence_spin_splitting_coefficient_α_eV_Å": 0, "conduction_spin_splitting_meV": 0, "conduction_spin_splitting_coefficient_α_eV_Å": 0}, "structure": {"cell": {"a": 13.705, "b": 13.814, "c": 11.844, "beta": 90.34}, "sites": [["K", "8f", 0.1272, 0.1254, 0.4707], ["K", "8f", 0.1539, 0.3764, 0.0428], ["Li", "8f", 0.0688, 0.1868, 0.9338], ["Li", "8f", 0.1929, 0.4202, 0.3725], ["P", "4e", 0, 0.4788, 0.25], ["P", "4e", 0, 0.9639, 0.25], ["P", "8f", 0.0799, 0.3692, 0.5992], ["P", "8f", 0.1499, 0.0967, 0.1639], ["P", "8f", 0.2082, 0.2595, 0.7496], ["O", "8f", 0.0021, 0.0877, 0.6403], ["O", "8f", 0.0032, 0.4497, 0.6421], ["O", "8f", 0.0208, 0.2936, 0.5415], ["O", "8f", 0.0812, 0.1501, 0.0892], ["O", "8f", 0.0914, 0.0367, 0.2587], ["O", "8f", 0.0941, 0.426, 0.2586], ["O", "8f", 0.1194, 0.3308, 0.7193], ["O", "8f", 0.1605, 0.4167, 0.5359], ["O", "8f", 0.1918, 0.2277, 0.8684], ["O", "8f", 0.1985, 0.1701, 0.2543], ["O", "8f", 0.2259, 0.0347, 0.1115], ["O", "8f", 0.2227, 0.1887, 0.6571]], "relaxed_in": "r²SCAN", "starting_structure": "a measured one from the Crystallography Open Database"}, "ground_state": {"method": "r²SCAN", "program": "dft", "energy_above_hull_meV_per_atom": 0, "magnetic_order": "none"}, "notes_on_the_results": {"notes": ["Without the coupling, neither edge is a threefold level that lies clear of the other bands, so no split-off energy is given."]}, "run_times": {"this_property": ["r²SCAN+SOC single point with band energies (80 atoms, 8 k-points, with a search for the band edges over many further k-points): 94 s on 16 vCPUs (AMD EPYC)."]}}